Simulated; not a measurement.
{"material": "amorphous Ta₀.₇Mg₀.₃O₂.₀₅ on GaN", "family": "amorphous insulators on GaN and silicon carbide", "design": {"channel": "GaN", "host": "Ta", "guest": "Mg", "share": 0.3, "nitrogen": 0}, "what": "one cell of amorphous Ta₀.₇Mg₀.₃O₂.₀₅", "formula": "Mg10Ta24O70", "method": "Quenched from the melt with the learned potential PET-MAD, which also gave the vibrations, and relaxed with its cell in r²SCAN (our DFT code). The gap with vibrations is from one snapshot, so its difference from the gap at rest is noisy. A gap is at Γ. It passes over one filled level for every 20 anions, and up to as many empty ones that are spread over fewer than ten atoms. The optical permittivity is from r²SCAN in VASP.", "check_against_measurements": {"summary": "Barriers for holes were compared with 18 photoemission values from three groups, mostly of simple oxides on GaN. A change of insulator within one group's values was 0.63 eV off, against 1.03 eV for predicting no change, but among the metal oxides alone it was hardly better than predicting no change. Barriers for electrons failed the same check (1.6 eV off, no better than no change), and oxynitrides, the interface's own dipole and the other properties are unchecked.", "properties": {"barrier for holes": {"bar": "missed, with an error in a change of 0.63 eV, where 0.5 was allowed and predicting no change gives 1.03", "least_change_taken_as_resolved": "0.65 eV"}}, "failed": {"barrier for electrons": "an error in a change of 1.63 eV, against a bar of 0.50 and 1.60 for predicting no change"}}, "known_limit": "Against 12 measured cases on GaN and SiC, ten of this method's conduction edges were within about 0.8 eV, as often high as low. MgO's was about 3 eV too low, and that of an oxide of Al and Ti 1.5 eV too high. So a change in the barrier for electrons between insulators was no better than predicting none.", "caveats": ["By our own rule, a cell is partly crystallised if its cations' strongest Bragg peak is over half a perfect crystal's. Glassy ones have 0.15 to 0.4 of it, and some lie between.", "The hybrid's gaps of these glasses can miss those of real films by about 2 eV either way. Silica's is 9.9 eV against a measured 8.9 (Afanas'ev and Stesmans, 2000), and MgO's barriers on GaN are 2.3 eV for holes and 0.1 for electrons, against a measured 1.2 and 2.8 (Supardan and colleagues, 2019)."], "quench_ps": 14.7, "partly_crystallised": false, "density_g_cm3": 6.637, "optical_permittivity_zz": 3.703, "gap_ev": {"r2scan": 4.152, "hse06": 5.238, "dielectric_dependent_pbe0": 6.198, "dielectric_dependent_pbe0_with_vibrations": 5.915}, "cations": {"Mg": {"anions_around": 5.1, "median_bond_angstrom": 2.053}, "Ta": {"anions_around": 5.583, "median_bond_angstrom": 1.966}}, "largest_force_left_ev_angstrom": 0.047, "structure_from_learned_potential": {"lattice_angstrom": [[11.316, 0.0, 0.0], [0.0, 11.316, 0.0], [0.0, 0.0, 11.316]], "sites_fractional": [["O", 0.2224, 0.2617, 0.0689], ["Mg", 0.8388, 0.7671, 0.0321], ["Ta", 0.1876, 0.3547, 0.4282], ["Ta", 0.6857, 0.5484, 0.0066], ["O", 0.4452, 0.334, 0.168], ["O", 0.7266, 0.8263, 0.5717], ["O", 0.3575, 0.1081, 0.9349], ["Ta", 0.6023, 0.373, 0.2143], ["Mg", 0.7752, 0.573, 0.6942], ["Ta", 0.027, 0.6932, 0.7774], ["O", 0.2675, 0.559, 0.9506], ["O", 0.0595, 0.7631, 0.4318], ["Ta", 0.2428, 0.1312, 0.6028], ["Ta", 0.6241, 0.4975, 0.4971], ["O", 0.4038, 0.3531, 0.9076], ["O", 0.4325, 0.875, 0.8849], ["O", 0.2669, 0.4976, 0.4628], ["O", 0.8613, 0.2514, 0.4581], ["Ta", 0.5764, 0.768, 0.5455], ["O", 0.9363, 0.3622, 0.2382], ["Ta", 0.3352, 0.8382, 0.7484], ["Mg", 0.9678, 0.2156, 0.6085], ["O", 0.6356, 0.6485, 0.3987], ["O", 0.5203, 0.8676, 0.4161], ["O", 0.6236, 0.0895, 0.8473], ["O", 0.5209, 0.3907, 0.3985], ["O", 0.3282, 0.5653, 0.2193], ["O", 0.8137, 0.2577, 0.8564], ["O", 0.3721, 0.9775, 0.2042], ["Ta", 0.524, 0.9168, 0.2561], ["O", 0.3252, 0.2517, 0.46], ["O", 0.0015, 0.881, 0.664], ["Ta", 0.851, 0.9369, 0.6239], ["O", 0.4871, 0.8432, 0.6583], ["O", 0.6657, 0.3805, 0.057], ["O", 0.9332, 0.8886, 0.1188], ["O", 0.139, 0.6126, 0.6344], ["Ta", 0.8831, 0.3969, 0.3905], ["O", 0.5287, 0.7622, 0.2042], ["O", 0.2816, 0.9882, 0.7123], ["O", 0.6124, 0.5521, 0.1786], ["O", 0.0352, 0.4413, 0.457], ["Ta", 0.7998, 0.087, 0.8471], ["O", 0.5916, 0.1604, 0.4898], ["O", 0.8054, 0.7806, 0.2613], ["O", 0.1765, 0.7971, 0.8057], ["Mg", 0.0035, 0.6162, 0.5101], ["O", 0.8221, 0.5919, 0.1068], ["O", 0.6736, 0.716, 0.9901], ["Mg", 0.7388, 0.1199, 0.3998], ["O", 0.5669, 0.9363, 0.0646], ["O", 0.5247, 0.5616, 0.9271], ["Ta", 0.4841, 0.2675, 0.5333], ["O", 0.9608, 0.362, 0.7013], ["O", 0.1521, 0.9695, 0.0478], ["O", 0.3939, 0.1893, 0.657], ["O", 0.3209, 0.7635, 0.0717], ["O", 0.1219, 0.7356, 0.1703], ["O", 0.1691, 0.3204, 0.2753], ["Ta", 0.9182, 0.3944, 0.8499], ["O", 0.8097, 0.0716, 0.0228], ["O", 0.8897, 0.5868, 0.3651], ["O", 0.9142, 0.6595, 0.6572], ["O", 0.7205, 0.4472, 0.3372], ["O", 0.232, 0.0088, 0.4906], ["Ta", 0.2219, 0.6118, 0.112], ["Ta", 0.1993, 0.8512, 0.4367], ["Ta", 0.0686, 0.3228, 0.1301], ["Ta", 0.9849, 0.027, 0.0524], ["O", 0.7759, 0.9318, 0.7836], ["O", 0.3728, 0.6616, 0.7531], ["Mg", 0.5059, 0.7664, 0.0242], ["Ta", 0.3852, 0.5132, 0.8508], ["O", 0.6246, 0.6183, 0.6279], ["Mg", 0.4361, 0.6593, 0.3187], ["O", 0.8499, 0.0041, 0.4757], ["Mg", 0.9824, 0.8145, 0.2745], ["O", 0.1085, 0.4895, 0.1192], ["O", 0.8613, 0.1034, 0.6844], ["O", 0.6856, 0.2376, 0.252], ["Mg", 0.6825, 0.1111, 0.1323], ["O", 0.3041, 0.7886, 0.3275], ["O", 0.6569, 0.0114, 0.2717], ["Ta", 0.3812, 0.25, 0.0324], ["O", 0.5287, 0.1555, 0.0588], ["O", 0.276, 0.7816, 0.5769], ["O", 0.0093, 0.3275, 0.9731], ["O", 0.3343, 0.4576, 0.6959], ["O", 0.0116, 0.1571, 0.1491], ["O", 0.1182, 0.2327, 0.5202], ["Ta", 0.2994, 0.5942, 0.5983], ["O", 0.0186, 0.5434, 0.849], ["O", 0.1164, 0.1324, 0.7061], ["O", 0.7778, 0.5056, 0.8619], ["Ta", 0.759, 0.6294, 0.2701], ["Ta", 0.5041, 0.0279, 0.9404], ["Mg", 0.1008, 0.973, 0.7782], ["O", 0.444, 0.6341, 0.4999], ["O", 0.9774, 0.0394, 0.8856], ["O", 0.9394, 0.7632, 0.8918], ["O", 0.1284, 0.9299, 0.2902], ["O", 0.7804, 0.4687, 0.5449], ["O", 0.5607, 0.39, 0.6178], ["Ta", 0.2343, 0.882, 0.163]]}, "structure_after_r2scan": {"lattice_angstrom": [[10.991, 0.124, 0.076], [0.124, 11.58, -0.231], [0.076, -0.231, 11.223]], "sites_fractional": [["O", 0.2233, 0.2707, 0.059], ["Mg", 0.846, 0.7685, 0.0626], ["Ta", 0.1921, 0.3473, 0.4289], ["Ta", 0.6839, 0.5534, 0.0089], ["O", 0.4495, 0.3362, 0.1602], ["O", 0.7411, 0.8324, 0.5512], ["O", 0.3576, 0.111, 0.9251], ["Ta", 0.6121, 0.3678, 0.2019], ["Mg", 0.777, 0.5737, 0.6971], ["Ta", 0.0288, 0.6807, 0.7962], ["O", 0.2541, 0.5626, 0.9462], ["O", 0.0281, 0.7722, 0.4404], ["Ta", 0.2521, 0.1329, 0.6024], ["Ta", 0.6135, 0.5026, 0.4928], ["O", 0.4119, 0.3602, 0.9011], ["O", 0.428, 0.8696, 0.8895], ["O", 0.2688, 0.4896, 0.4632], ["O", 0.865, 0.2482, 0.4561], ["Ta", 0.5901, 0.7681, 0.5434], ["O", 0.9312, 0.3651, 0.2411], ["Ta", 0.3348, 0.8349, 0.7451], ["Mg", 0.9719, 0.2151, 0.6075], ["O", 0.6437, 0.649, 0.3993], ["O", 0.5136, 0.8558, 0.417], ["O", 0.6273, 0.0576, 0.8339], ["O", 0.5182, 0.3867, 0.4085], ["O", 0.3262, 0.5703, 0.2202], ["O", 0.8139, 0.2428, 0.84], ["O", 0.3619, 0.9673, 0.2194], ["Ta", 0.5202, 0.913, 0.2609], ["O", 0.3347, 0.248, 0.4681], ["O", 0.0444, 0.9169, 0.615], ["Ta", 0.876, 0.9384, 0.5951], ["O", 0.4933, 0.8409, 0.6606], ["O", 0.679, 0.3798, 0.0492], ["O", 0.9149, 0.9163, 0.1398], ["O", 0.1335, 0.6103, 0.6353], ["Ta", 0.8813, 0.3945, 0.4022], ["O", 0.5257, 0.7619, 0.2017], ["O", 0.2883, 0.9854, 0.7154], ["O", 0.6145, 0.549, 0.178], ["O", 0.0368, 0.4353, 0.4654], ["Ta", 0.8056, 0.0747, 0.834], ["O", 0.607, 0.1697, 0.4995], ["O", 0.8003, 0.7715, 0.2528], ["O", 0.1697, 0.7989, 0.802], ["Mg", 0.9969, 0.622, 0.5129], ["O", 0.8304, 0.583, 0.1033], ["O", 0.6812, 0.7154, 0.9968], ["Mg", 0.7446, 0.1239, 0.3918], ["O", 0.5621, 0.9388, 0.0691], ["O", 0.5168, 0.5729, 0.938], ["Ta", 0.4933, 0.2737, 0.5472], ["O", 0.959, 0.3616, 0.6971], ["O", 0.1467, 0.9622, 0.0594], ["O", 0.4032, 0.1917, 0.6662], ["O", 0.315, 0.76, 0.0797], ["O", 0.1087, 0.736, 0.1724], ["O", 0.1713, 0.3131, 0.274], ["Ta", 0.9057, 0.3839, 0.8472], ["O", 0.8026, 0.0689, 0.0088], ["O", 0.8956, 0.5798, 0.366], ["O", 0.9115, 0.6772, 0.6743], ["O", 0.7165, 0.4451, 0.3365], ["O", 0.2463, 0.0062, 0.4937], ["Ta", 0.2148, 0.6139, 0.1157], ["Ta", 0.1738, 0.8563, 0.4564], ["Ta", 0.0649, 0.3293, 0.1298], ["Ta", 0.9824, 0.0309, 0.053], ["O", 0.8142, 0.9219, 0.7588], ["O", 0.3743, 0.6588, 0.7528], ["Mg", 0.5013, 0.7665, 0.0239], ["Ta", 0.3823, 0.5164, 0.85], ["O", 0.6291, 0.6293, 0.6299], ["Mg", 0.4265, 0.6723, 0.3206], ["O", 0.8632, 0.9925, 0.438], ["Mg", 0.9342, 0.8745, 0.3128], ["O", 0.1053, 0.4889, 0.125], ["O", 0.8606, 0.0965, 0.6584], ["O", 0.6905, 0.2326, 0.2439], ["Mg", 0.676, 0.0956, 0.1321], ["O", 0.2808, 0.7858, 0.3404], ["O", 0.652, 0.0116, 0.2783], ["Ta", 0.3856, 0.2551, 0.0192], ["O", 0.5332, 0.1548, 0.0472], ["O", 0.2739, 0.7733, 0.5784], ["O", 0.9985, 0.3301, 0.9746], ["O", 0.3305, 0.4586, 0.6936], ["O", 0.009, 0.1634, 0.1423], ["O", 0.123, 0.2255, 0.5151], ["Ta", 0.2991, 0.5914, 0.5972], ["O", 0.0106, 0.5338, 0.8519], ["O", 0.1228, 0.1418, 0.7088], ["O", 0.7674, 0.4977, 0.8559], ["Ta", 0.7681, 0.6202, 0.2685], ["Ta", 0.5015, 0.0202, 0.9373], ["Mg", 0.1107, 0.9819, 0.7703], ["O", 0.4507, 0.6227, 0.4963], ["O", 0.9836, 0.0389, 0.881], ["O", 0.9491, 0.7592, 0.918], ["O", 0.1112, 0.9338, 0.3102], ["O", 0.7824, 0.476, 0.5425], ["O", 0.5667, 0.4041, 0.6256], ["Ta", 0.219, 0.8738, 0.1793]]}, "run_times": ["r²SCAN and HSE06 on the channel's crystal in our DFT code (4 atoms): 11 s on 16 vCPUs (Intel Xeon).", "melt, quench and vibrations of the glass with PET-MAD, 6 runs (104 atoms): 2,149 to 2,491 s each on 4 vCPUs (AMD EPYC).", "r²SCAN relaxation of the glass in our DFT code, 6 runs (104 atoms): 191 to 600 s each on 16 vCPUs (AMD EPYC, Intel Xeon).", "levels of the glass in our DFT code, once with HSE06 and twice with dielectric-dependent PBE0, 6 runs (104 atoms): 211 to 455 s each on 16 vCPUs (AMD EPYC, Intel Xeon).", "melt and quench of the insulator on the channel with PET-MAD, 10 runs (290 atoms): 574 to 5,122 s each on 16 vCPUs (AMD EPYC, Intel Xeon).", "r²SCAN relaxation of the stack in our DFT code, 10 runs (380 atoms): 436 to 2,173 s each on 16 vCPUs (AMD EPYC, Intel Xeon)."]}